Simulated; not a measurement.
{"formula": "Ba3ZnIr2O9", "space_group": "P6_3/mmc", "property": "electric field gradients and quadrupole couplings", "method": {"name": "r²SCAN", "program": "dft", "known_error": "These runs use the DFT code's usual PAW data, as the ground state did."}, "notes": ["The gradients are for atoms at rest. Vzz is the tensor's principal value of largest size. A coupling is the size of eQVzz/h, for the isotope's tabulated quadrupole moment Q (Stone, IAEA, INDC(NDS)-0833, 2021). A site's number counts its element's sites in the structure's order.", "Spin–orbit coupling is left out, which can move the gradients at and beside Ir. In our tests it moved some heavy elements' by next to nothing, and Bi's in Bi₂Se₃ by over half.", "The gradient at Ir depends on how its open d shell is filled, which spin–orbit coupling, left out here, can change. In our tests on four salts of Fe with nearly degenerate d orbitals, the splittings were mostly 1.6 to 3 times too large.", "The remaining notes are on the crystal's structure and ground state.", "The magnetic orders were compared without spin–orbit coupling, which is strong on Ir, and can change which is lowest.", "r²SCAN can choose the wrong magnetic order, or give one to a crystal that really has none."], "caution": "The crystal's structure or ground state is in some doubt; see the notes after the results.", "values": {"sites": {"Ba1": {"Vzz_1e21_V_per_m2": 1.1, "asymmetry": 0.69, "isotope": "137Ba", "quadrupole_coupling_size_MHz": 6.29, "highest_NQR_line_MHz": 3.38}, "Ba2": {"Vzz_1e21_V_per_m2": 4.41, "asymmetry": 0.11, "isotope": "137Ba", "quadrupole_coupling_size_MHz": 25.2, "highest_NQR_line_MHz": 12.6}, "Zn": {"Vzz_1e21_V_per_m2": 0.64, "asymmetry": 0.36, "isotope": "67Zn", "quadrupole_coupling_size_MHz": 1.9, "highest_NQR_line_MHz": 0.555}, "Ir": {"Vzz_1e21_V_per_m2": 20.6, "asymmetry": 0.02, "Vzz_axis": "along c", "isotope": "191Ir", "quadrupole_coupling_size_MHz": 407, "highest_NQR_line_MHz": 204}, "O1": {"Vzz_1e21_V_per_m2": -7.19, "asymmetry": 0.12, "isotope": "17O", "quadrupole_coupling_size_MHz": 4.45, "highest_NQR_line_MHz": 1.33}, "O2": {"Vzz_1e21_V_per_m2": 10.7, "asymmetry": 0.15, "isotope": "17O", "quadrupole_coupling_size_MHz": 6.63, "highest_NQR_line_MHz": 1.98}}}, "structure": {"cell": {"a": 5.764, "c": 14.219}, "sites": [["Ba", "2b", 0, 0, 0.25], ["Ba", "4f", "1/3", "2/3", 0.0837], ["Zn", "2a", 0, 0, 0], ["Ir", "4f", "1/3", "2/3", 0.6607], ["O", "6h", 0.51, 0.02, 0.25], ["O", "12k", 0.1729, 0.3458, 0.5835]], "relaxed_in": "r²SCAN", "starting_structure": "a calculated one from the Materials Project"}, "ground_state": {"method": "r²SCAN", "program": "dft", "energy_above_hull_meV_per_atom": 9, "magnetic_order": "antiferromagnetic"}, "notes_on_the_results": {"notes": ["Among the atoms of Ir, Vzz lies along 2 different directions.", "By Löwdin's projections in the DFT code, Ir's d orbitals hold 6.85 electrons, and dxy + dx²−y² − (dxz + dyz)/2 − dz² is +0.27, with z along the axis of Vzz. These counts move charge from anions to cations, so they compare only between sites with like neighbours, and to about 0.03 electron. A positive imbalance makes Vzz more positive, but uneven p orbitals, which aren't counted, often outweigh it.", "The gradient at Ir is less sure than the known error says.", "The gradients are those of the magnetic state, whose order, uneven filling of the orbitals or slight distortion can give a site a gradient or an asymmetry that the structure's symmetry forbids. Where it makes a site's atoms differ, the largest is given. Vzz runs from −7.19 to −6.91 at O1. An NQR line leaves out the hyperfine field of that order, which would split it.", "The remaining notes are on the crystal's structure and ground state.", "Without a U, the gap in r²SCAN of a compound with moments on an open d shell can be several times too narrow.", "By the formula's charges, its Ir has four 5d electrons, and in an octahedron spin–orbit coupling usually leaves such an ion with no moment (J = 0). So the real crystal may well have no moments on Ir, and no order of them. In our tests K₂OsBr₆ and Ba₂YIrO₆ kept their moments even with the coupling, though both are really non-magnetic (Warzanowski et al., doi:10.1103/PhysRevB.108.125120, 2023; and Hammerath et al., arXiv:1707.06027, 2017).", "We don't give the band gap with spin–orbit coupling, which is in doubt."]}, "run_times": {"this_property": ["r²SCAN single point with electric field gradients (60 atoms, 126 k-points, spin-polarised): 1.8 min on 16 vCPUs (Intel Xeon).", "r²SCAN single point with electric field gradients on a coarser k-mesh as a check (60 atoms, 60 k-points, spin-polarised): 70 s on 16 vCPUs (Intel Xeon).", "r²SCAN single point (60 atoms, 200 k-points, spin-polarised): 14 min on 16 vCPUs (AMD EPYC).", "Together these used 4.4 vCPU-hours."]}}